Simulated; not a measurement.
{"formula": "AgGaAt4", "space_group": "I-4", "property": "spin–orbit splittings at the band edges", "method": {"name": "r²SCAN with spin–orbit coupling", "program": "dft", "known_error": "In our tests on 11 semiconductors with no atom heavier than tellurium, r²SCAN's split-off energies were typically 5% under the measured ones (in Carrier and Wei, arXiv:cond-mat/0403409), while its gaps are usually too narrow, and its spin splittings have had only one test against measurement (Sakano et al., arXiv:1205.3005)."}, "notes": ["The bands, and so the gap, were made self-consistent with spin–orbit coupling, with no atom moved.", "Coordinates of k are in the reciprocal axes of the conventional cell.", "The remaining notes are on the crystal's structure and ground state.", "Nearly all the compounds of At from which the hull is built are copies of like elements' compounds, so a missing competing phase is likelier than usual.", "Spin–orbit coupling, left out unless a result names it, is strong in At. In our r²SCAN tests it raised four astatides' formation energies by 0.2 eV per At atom, lowered KAtF₄'s by as much, and narrowed the astatides' gaps by up to 0.9 eV.", "The gap in r²SCAN+rVV10 is typically 20 to 30% too narrow, by our tests.", "With spin–orbit coupling a gap in r²SCAN+rVV10 is usually too narrow, so it needn't be nearer the real one than the gap without."], "values": {"r²SCAN_gap_without_the_coupling_eV": 1.82, "r²SCAN_gap_with_the_coupling_eV": 0.99, "valence_top_at": "near k = (0.01, 0.01, 0)", "conduction_bottom_at": "near k = (0.01, 0.01, 0)", "valence_spin_splitting_meV": 5, "valence_spin_splitting_coefficient_α_eV_Å": 0.22, "conduction_spin_splitting_meV": 17, "conduction_spin_splitting_coefficient_α_eV_Å": 0.62}, "structure": {"cell": {"a": 6.471, "c": 11.802}, "sites": [["Ag", "2a", 0, 0, 0], ["Ga", "2c", 0, 0.5, 0.25], ["At", "8g", 0.2204, 0.2349, 0.3748]], "relaxed_in": "r²SCAN+rVV10", "starting_structure": "a guess, made by putting other elements into another crystal's structure, with its cell estimated from like compounds, by learned potentials and a fit to DFT's volumes"}, "ground_state": {"method": "r²SCAN+rVV10", "program": "dft", "energy_above_hull_meV_per_atom": 0, "magnetic_order": "none"}, "notes_on_the_results": {"notes": ["Without the coupling, the valence edge at Γ has three levels within 54 meV. With it, the second pair of levels there lies 86 meV lower than the first, and the third 1.56 eV lower. The closest fit to one threefold level has a split-off energy of 1.52 eV. That doesn't count as a value, since without the coupling another level lies 1.30 eV lower, and the coupling here may be strong enough to mingle the two.", "Without the coupling, the conduction edge isn't a threefold level that lies clear of the other bands, so it gets no split-off energy.", "Spins at the valence edge: the band's two branches lie 4.8 meV apart. The edge lies 0.011 Å⁻¹ from Γ, where time reversal makes them meet, and 1.2 meV higher than the band there. Near Γ they part by 2αk, with a linear coefficient α of 0.22 eV Å across [0 0 1] and next to nothing along it. The spins turn the opposite way to k as k goes round the point, in Dresselhaus's pattern. Their component along any one axis makes up at most 50% of their squared length, with each direction of k weighted by its splitting squared. Rashba's pattern makes up 0% of the spins' squared length, with the same weights.", "Spins at the conduction edge: the band's two branches lie 17 meV apart. The edge lies 0.014 Å⁻¹ from Γ, where time reversal makes them meet, and 4.1 meV lower than the band there. Near Γ they part by 2αk, with a linear coefficient α of 0.62 eV Å across [0 0 1] and next to nothing along it. The spins turn the opposite way to k as k goes round the point, in Dresselhaus's pattern. Their component along any one axis makes up at most 50% of their squared length, with each direction of k weighted by its splitting squared. Rashba's pattern makes up 0% of the spins' squared length, with the same weights."]}, "run_times": {"this_property": ["r²SCAN single point, 2 runs (6 atoms): 15 s (36 k-points) and 38 s (144 k-points) on 4 vCPUs (Intel Xeon).", "r²SCAN single point with band energies, 2 runs (6 atoms, 36 k-points): 19 s (bands at 3 k-points) and 54 s (bands at 49 k-points) on 4 vCPUs (Intel Xeon).", "r²SCAN+SOC single point with band energies (6 atoms, 36 k-points, with a search for the band edges over many further k-points): 3.3 min on 16 vCPUs (Intel Xeon).", "Together these used 61 vCPU-minutes."]}}